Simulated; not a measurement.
{"formula": "Ba6RhAs2I3", "space_group": "C2/m", "property": "electric field gradients and quadrupole couplings", "method": {"name": "r²SCAN+rVV10", "program": "dft", "known_error": "In our tests on 74 crystals, 83 quadrupole couplings of various elements lay typically 10% from the measured ones, and within 25% four times in five, though small ones can be far off."}, "notes": ["The gradients are for atoms at rest. Vzz is the tensor's principal value of largest size. A coupling is the size of eQVzz/h, for the isotope's tabulated quadrupole moment Q (Stone, IAEA, INDC(NDS)-0833, 2021). A site's number counts its element's sites in the structure's order.", "Spin–orbit coupling is left out, which can move the gradients at and beside I. In our tests it moved some heavy elements' by next to nothing, and Bi's in Bi₂Se₃ by over half.", "The remaining notes are on the crystal's structure and ground state.", "In our tests on compounds of Rh, Ir, Pd, Pt or Au with oxygen or a halogen, the gap in r²SCAN+rVV10 was typically 30 to 50% narrower than HSE06's, which may itself be too wide."], "caution": "Some of these results are doubtful; see the notes after them.", "structure": {"cell": {"a": 8.16, "b": 14.13, "c": 8.7, "beta": 108.23}, "sites": [["Ba", "4i", 0.2534, 0, 0.799], ["Ba", "8j", 0.227, 0.1602, 0.2002], ["Rh", "2a", 0, 0, 0], ["As", "4g", 0, 0.3336, 0], ["I", "2d", 0, 0.5, 0.5], ["I", "4h", 0, 0.1696, 0.5]], "relaxed_in": "r²SCAN+rVV10", "starting_structure": "a calculated one from the Alexandria database"}, "values": {"sites": {"Ba1": {"Vzz_1e21_V_per_m2": 6.78, "asymmetry": 0.4, "isotope": "137Ba", "quadrupole_coupling_size_MHz": 38.7, "highest_NQR_line_MHz": 19.9}, "Ba2": {"Vzz_1e21_V_per_m2": 6.75, "asymmetry": 0.38, "isotope": "137Ba", "quadrupole_coupling_size_MHz": 38.5, "highest_NQR_line_MHz": 19.7}, "Rh": {"Vzz_1e21_V_per_m2": -0.38, "asymmetry": 0.0}, "As": {"Vzz_1e21_V_per_m2": 3.66, "asymmetry": 0.0, "isotope": "75As", "quadrupole_coupling_size_MHz": 27.5, "highest_NQR_line_MHz": 13.8}, "I1": {"Vzz_1e21_V_per_m2": -2.47, "asymmetry": 0.57, "Vzz_axis": "along b", "isotope": "127I", "quadrupole_coupling_size_MHz": 41.1, "highest_NQR_line_MHz": 11.7}, "I2": {"Vzz_1e21_V_per_m2": 1.74, "asymmetry": 0.97, "Vzz_axis": "at 43° to its shortest bond (to Ba)", "isotope": "127I", "quadrupole_coupling_size_MHz": 29.0, "highest_NQR_line_MHz": 7.71}}}, "ground_state": {"method": "r²SCAN+rVV10", "program": "dft", "energy_above_hull_meV_per_atom": 0, "magnetic_order": "none"}, "notes_on_the_results": {"notes": ["By Löwdin's projections, I1's p orbital along the axis of Vzz holds 1.80 electrons, and the two across it 1.77 each on average; I2's p orbital along the axis of Vzz holds 1.75 electrons, and the two across it 1.79 each on average. These counts move charge from anions to cations, so they compare only between sites with like neighbours, and to about 0.03 electron. In our tests an imbalance of under 0.2 electron followed the gradient poorly.", "Where the asymmetry is near 1, Vzz's sign and axis say little."]}, "run_times": {"this_property": ["r²SCAN+rVV10 single point with electric field gradients (12 atoms, 100 k-points): 18 s on 16 vCPUs (AMD EPYC).", "r²SCAN+rVV10 single point (12 atoms, 100 k-points): 18 s on 16 vCPUs (AMD EPYC).", "Together these used 9.6 vCPU-minutes."]}}